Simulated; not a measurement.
{"formula": "InAs", "space_group": "F-43m", "property": "point defect", "of": {"defect": "interstitial Zn"}, "method": {"name": "r²SCAN+rVV10 supercell at one k-point, searched from several starting structures in PBEsol, corrected for its size, and set against HSE06's band edges, with the energies of the states that are stable or nearly so from a larger supercell of 128 atoms", "program": "VASP 6.6.1, with our DFT code for the band edges and the permittivity, and pydefect 0.10.1 for the correction", "known_error": "This sort of defect wasn't checked systematically, but donors' levels deeper than 0.1 eV were 0.4 eV from measured ones on average, and anion vacancies' 0.6 eV; formation energies were 0.5 eV off for Schottky and Frenkel pairs, nearly all in halides, and a like calculation of neutral oxygen vacancies was 0.8 eV off; those tests had no larger supercell. This method failed a later check on impurities in Ge, which was that check's only host with a gap under 1 eV. It missed 7 of 21 measured levels, and we allowed at most a fifth. With each missed one put at a band edge, it was off by 24% of the gap on average, and a guess of mid-gap by 23%. That leaves out 9 more, which it hadn't settled or hadn't been run for."}, "notes": ["Charges from +2 to −2 were calculated, in a supercell of 54 atoms whose images lie 12.9 Å apart. There, at one mean-value k-point, away from Γ, VASP relaxed 14 defect structures with PBEsol, and then, with r²SCAN+rVV10, the best at each charge that the defect held. A relaxation stops, often at its first step in the second functional, once it is predicted to gain under 4 meV more in the first or 8 meV in the second, and that gain is counted. One that runs out of steps may have up to 50 meV left. The size correction (after Kumagai and Oba) uses a static permittivity of 14.9, from our DFT code's perturbation theory with r²SCAN. That functional gives this crystal a direct gap of only 0.15 eV, so the permittivity is a rough one, from a coarse k-mesh that avoids the points of high symmetry."], "caution": "Some of these results are doubtful; see the notes after them.", "structure": {"cell": {"a": 6.082}, "sites": [["In", "4a", 0, 0, 0], ["As", "4c", 0.25, 0.25, 0.25]], "relaxed_in": "r²SCAN+rVV10", "starting_structure": "a measured one from the Crystallography Open Database"}, "values": {"host_band_gap_eV": 0.43, "stable_charges": [2, 1, 0], "transition_levels": [{"charges": "+2/+1", "above_valence_band_eV": 0.41, "below_conduction_band_eV": 0.01, "kind": "shallow donor"}, {"charges": "+1/0", "above_valence_band_eV": 0.42, "below_conduction_band_eV": 0.0, "kind": "shallow donor"}], "formation_energy_with_fermi_level_at_valence_band_top_eV": {"+2": 0.39, "+1": 0.8, "0": 1.22}, "formation_energy_with_fermi_level_in_mid_gap_eV": 0.81, "growth_for_these_energies": {"favours_the_defect": "most", "chemical_potentials_from_elements_at_0_K_eV": {"Zn": 0.0}, "in_equilibrium_with": ["elemental Zn"]}}, "ground_state": {"method": "r²SCAN+rVV10", "program": "our DFT code", "energy_above_hull_meV_per_atom": 0, "magnetic_order": "none"}, "notes_on_the_results": {"notes": ["Aligned by the mean electrostatic potential, HSE06's valence-band top lies 0.14 eV below r²SCAN+rVV10's, and its conduction-band bottom 0.16 eV above r²SCAN+rVV10's, whose gap is 0.13 eV with the supercell's settings. Unless it is said below, a deep level stays put while those edges move, so its depth changes by that edge's shift.", "With r²SCAN+rVV10, VASP also relaxed the states that are stable or nearly so in a larger supercell, of 128 atoms whose images lie 17.2 Å apart, and corrected them likewise. That changed their energies by −0.03 eV at +2 and +0.02 eV at +1. The results include those changes, while the structures and any other state's energy are the first cell's. Counting from the valence-band top, the first cell alone gave (+2/+1) shallow, about 0.011 eV from the conduction-band bottom by a hydrogen-like model; (+1/0) shallow, under 0.01 eV from the conduction-band bottom by a hydrogen-like model.", "The level (+2/+1) is shallow: no deeper state of its electron was found by a search that began in PBEsol, and a hydrogen-like model with a calculated band mass of 0.046 free-electron masses binds it by roughly 0.011 eV. The level (+1/0) is shallow: no deeper state of its electron was found by a search that began in PBEsol, and a hydrogen-like model with a calculated band mass of 0.046 free-electron masses binds it by under 0.01 eV.", "At a charge of +2, it has 4 As at 2.58 to 2.62 Å and 3 In at 3.12 to 3.15 Å.", "With the Fermi level at the valence-band top, the formation energy is 4.25 eV at a charge of −1 and 6.30 eV at −2. By these runs those charges are never stable, and in a larger cell the defect may not keep them.", "Only its likeliest places were calculated, so a lower one may have been missed. With so narrow a gap in r²SCAN the bands are far from parabolic, so the band mass is rough, and so is a shallow level's depth. Only the nearest neighbours are listed, so longer bonds may be left out.", "The functionals r²SCAN+rVV10, HSE06 and DD-RSH-CAM agree that this defect can turn positive (a donor level), and that it is stable at a charge of +2, +1 and 0. A level counts here however deep it is, and needn't dope the crystal. Of the levels that can be compared, (+2/+1) differs most: r²SCAN+rVV10, HSE06 and DD-RSH-CAM make it shallow by the same hydrogen-like model, and differ by 3% of the gap. These results aren't independent: each hybrid starts from r²SCAN+rVV10's structures and spins and tries no other charge, and r²SCAN+rVV10 takes HSE06's band edges.", "Across a series of dopants between the atoms in this crystal, r²SCAN+rVV10 and HSE06 only partly agree on the trend of the levels that both give as values. Among 6 dopants, 15 pairs of those levels have the same charges and lie at least 5% of the gap apart in some functional, and both put 11 of these pairs in the same order. That leaves out any level that one of them doesn't settle, on which they may agree less. On whether a dopant can turn positive, negative, both or neither anywhere in the gap, they agree for 11 of the 11 whose stable charges both give. DD-RSH-CAM has too few of those levels to be compared.", "The remaining notes are on the crystal's structure and ground state.", "In r²SCAN+rVV10, a gap as narrow as this crystal's is often half the real one, or less."]}, "run_times": {"this_property": ["Our DFT code, r²SCAN single point, 2 runs (2 atoms): 2 s (6×6×6 k-mesh) and 6 s (9×9×9 k-mesh) on 4 vCPUs (AMD EPYC 9R45).", "Our DFT code, r²SCAN single point with band energies, 4 runs (2 atoms, 7×7×7 k-mesh): from 3 s (bands at 2 k-points) to 5 s (bands at 4 k-points) on 4 vCPUs, summing to 16 s.", "Our DFT code, HSE06 single point with band energies, 2 runs (2 atoms, 7×7×7 k-mesh): 5 s (bands at 1 k-point) and 17 s (bands at 2 k-points) on 16 vCPUs (AMD EPYC).", "Our DFT code, r²SCAN DFPT permittivity and Born charges with their ground state (2 atoms, 5×5×5 k-mesh): 16 s on 4 vCPUs (Intel Xeon Platinum 8488C).", "Our DFT code, r²SCAN DFPT Γ-point phonons with their ground state (2 atoms, 5×5×5 k-mesh): 31 s on 4 vCPUs (Intel Xeon Platinum 8259CL).", "pydefect, finite-size charge corrections, 22 runs: 2 to 4 s each on 4 vCPUs (Intel Xeon), summing to 52 s.", "Its runs, timed or not, include those on the perfect crystal, and any on an element, but not those behind its hull of competing phases."]}}